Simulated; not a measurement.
{"formula": "AmBrCl", "space_group": "Pnma", "property": "orbital make-up of the electronic states", "method": {"name": "r²SCAN+rVV10, with Löwdin's projections of the states", "program": "our DFT code", "known_error": "In our tests on 61 crystals, our DFT code and VASP agreed within 0.05 eV on a centre and 1 point on a share nine times in ten, but another choice of orbitals often changes a share by 10 to 60% of itself, and typically moves a centre by 0.1 eV, or by 0.3 for an early metal's d and 0.7 for a metal's p."}, "notes": ["Our DFT code projects the states on free atoms' orbitals, made orthogonal by Löwdin's method, and our own script averages over energy, so counts and shares are approximate.", "A shell's centre is the mean energy of the middle 80% of its filled states, over all its element's atoms, and its marks are the means around their 10% and 90% points. Its count includes its share of the bonds, so a formally empty shell has one too.", "Energies are from the valence-band top, and states are counted down to −12 eV, or −17 for Am 6d, Br 4p and Cl 3p. A shell may have gaps between its marks, so its centre is a mean and needn't be a level. Weight in a distant band can pull a mark far out, and the centre too.", "In reality the 5f states of Am are much changed by spin–orbit coupling and by correlation, which are left out, so their figures are only a rough guide.", "The shares of the highest filled and the lowest empty state are means over any states that are degenerate with them. Those within 0.3 eV can differ, since a flatter band nearby can outweigh that state.", "The rest of the states lies in shells that aren't named, such as most elements' outer s, or in no orbital, as between the atoms. Most metals' empty p shells aren't projected on, so their neighbours' counts and shares take in part of that weight.", "The d shell of Am is wide enough to take in part of the neighbours' states, so its weight in the filled states can be too high.", "These states are calculated without spin–orbit coupling, which would split Br 4p.", "The remaining notes are on the crystal's structure and ground state.", "Nearly all the compounds of Am from which the hull is built are copies of like elements' compounds, so a missing competing phase is likelier than usual.", "In our tests against measurement, r²SCAN bound trivalent americium too weakly, by about 0.8 eV for each Am atom, and tetravalent by 0.4. So it can make americium divalent where it really isn't.", "r²SCAN puts the filled 5f levels of americium too high and the empty ones too low, so the real gap may be much wider than r²SCAN's, as it was by 1.5 to 2 eV in our tests of three dioxides.", "With spin–orbit coupling a gap in r²SCAN+rVV10 is usually too narrow, so it needn't be nearer the real one than the gap without.", "r²SCAN+rVV10 can choose the wrong magnetic order, or give one to a crystal that really has none."], "values": {"filled_shells": {"Am 6d": {"electrons_per_atom": 1.2, "centre_eV": null, "lower_mark_eV": null, "upper_mark_eV": -3.2}, "Am 5f": {"electrons_per_atom": 7.0, "centre_eV": -0.21, "lower_mark_eV": -0.4, "upper_mark_eV": -0.1}, "Br 4p": {"electrons_per_atom": 5.3, "centre_eV": -4.71, "lower_mark_eV": -6.2, "upper_mark_eV": -3.9}, "Cl 3p": {"electrons_per_atom": 5.3, "centre_eV": -5.5, "lower_mark_eV": -6.6, "upper_mark_eV": -4.1}}, "shares_within_0.3_eV_of_the_valence_band_top_percent": {"Am 5f": 97, "Am 6d": 1, "Br 4p": 1, "Cl 3p": 1}, "shares_within_0.3_eV_of_the_conduction_band_bottom_percent": {"Am 6d": 69, "Am 5f": 11, "Br 4p": 1, "Cl 3p": 1, "the rest": 18}, "shares_of_the_highest_filled_state_percent": {"Am 5f": 93, "Br 4p": 2, "Cl 3p": 2, "Am 6d": 2}, "shares_of_the_lowest_empty_state_percent": {"Am 6d": 65, "Am 5f": 14, "the rest": 20}, "other_spins_edge_below_the_valence_band_top_eV": 3.49, "other_spins_edge_above_the_conduction_band_bottom_eV": 0.49, "top_and_bottom_have_opposite_spins": false}, "structure": {"cell": {"a": 7.726, "b": 4.479, "c": 9.019}, "sites": [["Am", "4c", 0.2332, 0.25, 0.1277], ["Br", "4c", 0.4714, 0.25, 0.8325], ["Cl", "4c", 0.3563, 0.25, 0.4347]], "relaxed_in": "r²SCAN+rVV10", "starting_structure": "a guess, made by putting other elements into another crystal's structure, with its cell estimated from like compounds, by learned potentials and a fit to DFT's volumes"}, "ground_state": {"method": "r²SCAN+rVV10", "program": "our DFT code", "energy_above_hull_meV_per_atom": 0, "magnetic_order": "ferromagnetic"}, "notes_on_the_results": {"notes": ["Part of Am 6d lies far down, among the s bands, which pull its lower mark down to −15.2 eV, and can pull its centre too, which comes out at −6.31 eV, so neither is given as a value."]}, "run_times": {"this_property": ["Our DFT code, r²SCAN+rVV10 single point with density of states (12 atoms, 72 k-points, 546-point k-mesh for the density of states, spin-polarised): 79 s on 16 vCPUs (Intel Xeon)."]}}